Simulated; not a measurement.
{"formula": "Ba2MgUO6", "space_group": "Fm-3m", "property": "surface energy and band edges", "of": {"face": "(1 1 0)", "termination": "half a plane of O, with Ba2MgUO2 at 1.47 Å beneath it as cut"}, "method": {"name": "r²SCAN on a slab, with HSE06 for the band edges that are marked so", "program": "dft", "known_error": "In our tests on ten faces, ionisation energies were on average 0.4 eV off in HSE06 and 0.8 in r²SCAN, and up to 1.1 and 1.7 too low (MgO), and seven faces' affinities 0.3 and 0.4 eV off on average, and up to 0.9 and 1.2; the surface energy is untested."}, "notes": ["The band edges are the crystal's own, and leave out the face's states in the gap.", "The cut leaves half of one plane on each side, and a face that ends in a whole plane can have very different values.", "The cut breaks 24.1 Ba–O (2.97 Å) and 8.0 Mg–O (2.11 Å) bonds per nm², for the two new faces together.", "The slab is bare and stoichiometric. A learned potential (PET-OMat) chose its cut and starting positions, from which r²SCAN relaxed it, with its middle held. A reconstruction may have been missed.", "The remaining notes are on the crystal's structure and ground state.", "Where empty 5f levels set the gap, that in r²SCAN can be far narrower than a hybrid functional's, and we haven't tested it against measurement.", "With spin–orbit coupling a gap in r²SCAN is usually too narrow, so it needn't be nearer the real one than the gap without."], "values": {"surface_energy_J_per_m2": 1.03, "ionisation_energy_eV": 6.25, "electron_affinity_eV": 3.94, "ionisation_energy_hse06_eV": 7.01, "electron_affinity_hse06_eV": 3.07, "gap_at_face_eV": 1.53, "filled_surface_states_above_valence_top_eV": 0.79, "tensile_surface_stress_averaged_over_directions_N_per_m": -0.1, "outer_atoms_move_out_from_slab_middle_A": {"O": -0.2}}, "structure": {"cell": {"a": 8.391}, "sites": [["Ba", "8c", 0.25, 0.25, 0.25], ["Mg", "4a", 0, 0, 0], ["U", "4b", 0.5, 0.5, 0.5], ["O", "24e", 0.2518, 0, 0]], "relaxed_in": "r²SCAN", "starting_structure": "a calculated one from the Materials Project", "slab": {"atoms": 60, "thickness_A": 17.8, "surface_cell": {"a": 5.93, "b": 8.39, "gamma": 90.0}}}, "ground_state": {"method": "r²SCAN", "program": "dft", "energy_above_hull_meV_per_atom": 0, "magnetic_order": "none"}, "notes_on_the_results": {"notes": ["The band edges in HSE06 rest on its gap for the crystal, of 3.94 eV. Spin–orbit coupling, which is left out, may narrow this gap, as it does those of UO₃'s forms by 0.4 to 1.0 eV (Wei et al., 2025). Without it, HSE06's gaps for four of those are 0.3 to 1.3 eV wider than the measured ones.", "The values leave out spin–orbit coupling, which takes the crystal's gap from 2.31 to 2.01 eV, and can move both band edges."]}, "run_times": {"this_property": ["The learned potential PET-OMat, first guess at the structure, which DFT may not use (10 atoms): 8 s on 4 vCPUs (Intel Xeon).", "The learned potential PET-OMat, screening and relaxations of candidate slabs, 3 runs (at most 128 atoms): from 53 s (1 face) to 6.7 min (8 faces) on 16 vCPUs, summing to 9.6 min.", "r²SCAN single point, 6 runs (cell with vacuum): from 12 s (60 atoms, 6 k-points) to 42 s (60 atoms, 8 k-points) on 16 vCPUs, summing to 3.1 min.", "r²SCAN single point, 11 runs: from 13 s (10 atoms, 96 k-points) to 2.0 min (60 atoms, 12 k-points, cell with vacuum) on 4 vCPUs, summing to 7.3 min.", "r²SCAN relaxation in a fixed cell, 6 runs (cell with vacuum): from 10 s (30 atoms, 9 k-points, 6 steps) to 47 s (60 atoms, 6 k-points, 6 steps) on 16 vCPUs, summing to 2.8 min.", "r²SCAN relaxation in a fixed cell, 2 runs (6 k-points, cell with vacuum): 93 s (40 atoms, 7 steps) and 1.7 min (60 atoms, 5 steps) on 4 vCPUs (Intel Xeon 6975P-C).", "r²SCAN single point with band energies, 3 runs (cell with vacuum): from 24 s (50 atoms, 16 k-points, bands at 28 k-points) to 2.1 min (100 atoms, 8 k-points, bands at 18 k-points) on 16 vCPUs, summing to 3.5 min.", "r²SCAN single point with band energies (10 atoms, 4×4×4 k-mesh, bands at 1 k-point): 4 s on 4 vCPUs (AMD EPYC 9R45).", "r²SCAN single point with band energies (60 atoms, 12 k-points, bands at 22 k-points, cell with vacuum): 5 s on one H100 GPU.", "HSE06 single point with band energies (10 atoms, 4×4×4 k-mesh, bands at 2 k-points): 25 s on 16 vCPUs (AMD EPYC).", "HSE06 single point, 4 runs (cell with vacuum): from 1.9 min (30 atoms, 9 k-points) to 37 min (60 atoms, 6 k-points) on 16 vCPUs, summing to 51 min.", "Together these used 19 vCPU-hours and 5 s of an H100.", "These runs were for 4 cuts of its faces together."]}}